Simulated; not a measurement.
{"formula": "NdNiB5O10", "space_group": "P2_1/c", "property": "band gap and magnetic moments under pressure", "method": {"name": "r²SCAN+U (U = 2.4 eV on Ni), from cells of slightly less and more volume with the shape and atoms relaxed, at 0 K", "program": "our DFT code", "known_error": "In our tests of r²SCAN on nine mostly stiff crystals without moments, the gap's dE/d ln V was on average 1.0 eV from the measured one and its dE/dP 7 meV per GPa, though a soft crystal's error per GPa can be many times that, and those tests say nothing of a magnet's slopes; none of those tests used our PAW files with 4f in the core."}, "notes": ["With 4f held in the core, the band edges are those of the other electrons, and the real crystal may have a 4f level between them.", "The remaining notes are on the crystal's structure and ground state.", "Nd is calculated as trivalent, with its 4f electrons held in the core, so their moment and levels are left out. Its PAW file is pslibrary's, regenerated with an added f projector that was set by agreement with VASP.", "In our tests on oxides of divalent Mn or Ni, the gap in r²SCAN with a U was mostly too narrow, by up to 1.8 eV.", "r²SCAN+U can choose the wrong magnetic order, or give one to a crystal that really has none."], "caution": "The crystal's structure or ground state is in some doubt; see the notes after the results.", "structure": {"cell": {"a": 8.628, "b": 7.585, "c": 12.453, "beta": 130.37}, "sites": [["Nd", "4e", 0.0552, 0.181, 0.2352], ["Ni", "4e", 0.4748, 0.5882, 0.8723], ["B", "4e", 0.0907, 0.6752, 0.6078], ["B", "4e", 0.157, 0.5982, 1.0001], ["B", "4e", 0.2753, 0.0344, 0.0548], ["B", "4e", 0.348, 0.5785, 0.2603], ["B", "4e", 0.4819, 0.1871, 0.913], ["O", "4e", 0.0291, 0.7241, 0.987], ["O", "4e", 0.0912, 0.1074, 0.9183], ["O", "4e", 0.1195, 0.5493, 0.8822], ["O", "4e", 0.2014, 0.7108, 0.2335], ["O", "4e", 0.2333, 0.5264, 0.6481], ["O", "4e", 0.3183, 0.5364, 0.1306], ["O", "4e", 0.3202, 0.0879, 0.8055], ["O", "4e", 0.3252, 0.624, 0.5098], ["O", "4e", 0.4286, 0.1515, 0.4308], ["O", "4e", 0.4494, 0.1534, 0.1339]], "relaxed_in": "r²SCAN+U (U = 2.4 eV on Ni)", "starting_structure": "a measured one from the Crystallography Open Database"}, "values": {"gap_slope_with_pressure_meV_per_GPa": 14.4, "gap_slope_with_log_volume_eV": -2.36, "least_direct_gap_slope_with_log_volume_eV": -3.52, "log_moment_slope_with_log_volume": -0.02, "hydrostatic_bulk_modulus_GPa": 163}, "ground_state": {"method": "r²SCAN+U", "program": "our DFT code", "energy_above_hull_meV_per_atom": 0, "band_gap_eV": 3.91, "magnetic_order_without_4f_moments": "ferromagnetic", "kind_of_order_is_decided_in_this_method": false}, "notes_on_the_results": {"notes": ["With 2% less and more volume (steps of 0.02 in ln V), and the shape and atoms relaxed, in the same magnetic order, the pressure changes by +3.41 and −3.12 GPa, which is a bulk modulus of 163 GPa. Each 1% of volume changes a by 0.47%, b by 0.31% and c by 0.45%, and the angles too.", "The r²SCAN+U gap changes by +44 meV when squeezed and by −50 meV when stretched, so dE/d ln V is −2.36 eV and dE/dP is 14.4 meV per GPa.", "The least direct gap changes by +68 meV when squeezed and by −73 meV when stretched, so its dE/d ln V is −3.52 eV and its dE/dP is 21.6 meV per GPa.", "The integral of the spin density's size, which is 0.12 μB per atom, changes by +0.04% when squeezed and by −0.04% when stretched, so d ln m/d ln V is −0.02. The net moment doesn't change.", "The remaining notes are on the crystal's structure and ground state.", "The magnetic order is undecided, since the lowest states are too close to rank with confidence."]}, "run_times": {"this_property": ["Our DFT code, r²SCAN+U relaxation in a fixed cell, 7 runs (68 atoms, 75 k-points, spin-polarised): from 1.7 min (4 steps) to 4.5 min (5 steps) on 16 vCPUs, summing to 22 min.", "Our DFT code, r²SCAN+U single point with band energies, 3 runs (68 atoms, 75 k-points, bands at 51 k-points, spin-polarised): 75 s to 2.5 min each on 16 vCPUs, summing to 5.4 min.", "Together these used 7.2 vCPU-hours."]}}